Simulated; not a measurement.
{"formula": "CaAl2O4", "space_group": "P2_1/m", "property": "a calculation that gave no result", "of": {"calculation": "a search for hops in a learned potential", "settings": {"ion": "O", "by": "interstitial"}}, "method": {"name": "a search for hops in a learned potential, for the crystal as relaxed in r²SCAN", "program": "UPET 0.3.1, and the DFT code"}, "notes": ["The remaining notes are on the crystal's structure and ground state.", "The gap in r²SCAN is typically 20 to 30% too narrow, by our tests."], "caution": "Some of these results are doubtful; see the notes after them.", "structure": {"cell": {"a": 5.559, "b": 3.761, "c": 7.052, "beta": 101.4}, "sites": [["Ca", "2e", 0.2313, 0.25, 0.4282], ["Al", "2e", 0.3464, 0.25, 0.8712], ["Al", "2e", 0.8442, 0.25, 0.8877], ["O", "2e", 0.0424, 0.25, 0.6969], ["O", "2e", 0.1433, 0.25, 0.0746], ["O", "2e", 0.5568, 0.25, 0.6934], ["O", "2e", 0.6421, 0.25, 0.0715]], "relaxed_in": "r²SCAN", "starting_structure": "a calculated one from the Materials Project"}, "ground_state": {"method": "r²SCAN", "program": "dft", "energy_above_hull_meV_per_atom": 0, "magnetic_order": "none"}, "notes_on_the_results": {"notes": ["No barrier is given for interstitial O, since the search in the learned potential failed to reach the saddle of a hop that may decide the barrier, and a second search, in PET-OMat, gave no sound path either. So DFT had no sound path to calculate. The search ran in the learned potential PET-MAD, in a supercell of 56 atoms that repeats every 8.1 Å, with the crystal's lattice held. The interstitial and its saddles were then relaxed again in a cell of 280 atoms (15.1 Å), whose energies are given. The potential has no notion of charge. The interstitial can rest in several forms. Form A is at (0.04, 0.68, 0.46), with 3 Ca at 2.14 to 2.36 Å and 1 O at 1.45 Å. Form B, which is 0.08 eV higher, is at (0.56, 0.18, 0.54), with 3 Ca at 2.14 to 2.38 Å and 1 O at 1.45 Å. Form C, which is 0.15 eV higher, is at (0.14, 0.03, 0.68), with 1 Al at 1.85 Å and 1 O at 1.44 Å. Form D, which is 0.22 eV higher, is at (0.45, 0.03, 0.68), with 1 Al at 1.85 Å and 1 O at 1.45 Å. Energies are counted from the interstitial's lowest form. The interstitial's lowest hops are one from form A to form C, in which 2 atoms move together, by 3.68 and 1.01 Å, with its saddle at 0.26 eV (1.60 in the smaller cell); one from form B to form D, in which 2 atoms move together, by 3.67 and 1.03 Å, at 0.36 eV (1.62 in the smaller cell); one from form A to form C, in which 2 atoms move together, by 1.12 and 1.01 Å, at 0.44 eV; one from form C to form C, in which 2 atoms move together, by 1.01 and 1.01 Å, at 0.48 eV; one from form B to form D, in which 2 atoms move together, by 1.12 and 1.03 Å, at 0.48 eV. Of 40 candidate hops, 8 were followed to a saddle. As the potential relaxes them, without DFT, the hops that it followed to a saddle cross the crystal along b at 0.44 eV, which fails a check and may be far off. That figure doesn't count as a value. As the potential relaxes it, a form of the interstitial has equivalent places 0.5 Å apart, which the search counts as one. No saddle was sought for the step between them, so if the path needs that step, the barrier may be higher. Halfway along, and roughly relaxed by the potential in the smaller cell, one hop whose saddle wasn't reached lies at 0.45 eV. The search broke down there, so that is no result. Its band had its highest image at 1.79 eV when given up, which is no result either. The search was then repeated with PET-OMat as the potential. As the potential relaxes them, without DFT, the hops that it followed to a saddle cross the crystal along a at 0.42 eV, which fails a check and may be far off. That figure doesn't count as a value. As the potential relaxes it, a form of the interstitial has equivalent places 0.5 Å apart, which the search counts as one. No saddle was sought for the step between them, so if the path needs that step, the barrier may be higher. Halfway along, and roughly relaxed by the potential in the smaller cell, one hop whose saddle wasn't reached lies at 0.38 eV. The search broke down there, so that is no result. Its band had its highest image at 10.05 eV when given up, which is no result either. Every barrier, place, length and energy here, but the perfect crystal's, comes from structures that the learned potential relaxed and DFT didn't. Fixed settings of the search for hops, unless a run says otherwise: BFGS relaxes the defect's forms to 0.015 eV/Å or for 150 steps, whichever comes first. A band starts with 5 to 9 images between its ends, and has springs of 1 eV/Å² and the improved tangent. FIRE moves it to 0.3 eV/Å or for 25 steps, and then, with its top image climbing and looser limits for the others, to 0.04 eV/Å or for 80 steps. A band that passes a resting place is split there. A top image that hasn't settled is then moved on its own, by BFGS. A hop is given up if its ends relax to other places, if over 0.12 eV/Å is left on its top image, or if an atom jumps over 2.2 Å between images. In a larger cell BFGS relaxes each form and saddle to 0.01 eV/Å or for 110 steps, with a saddle kept from moving along its band. Any band still running 120 minutes into the search is stopped, and so is any relaxation at 180 minutes. Within one search, any second potential only recalculates the energies, with no atom moved, and its figures aren't given here.", "In hindsight, the atoms don't move in step in the hop whose moves are 3.67 and 1.03 Å, though they're said to move together. At the top of its path, at least one of them has under a third of the fastest one's pace, for the length of its move."]}, "run_times": {"this_calculation": ["The learned potential PET-MAD, relaxations and nudged elastic bands for an interstitial's hops (57 atoms, at least 8 paths, minima and saddles relaxed again with 281 atoms): 57 min on 16 vCPUs (Intel Xeon).", "The learned potential PET-OMat, relaxations and nudged elastic bands for an interstitial's hops (57 atoms, at least 12 paths, minima and saddles relaxed again with 281 atoms): 98 min on 16 vCPUs (AMD EPYC).", "Together these used 41 vCPU-hours."]}}